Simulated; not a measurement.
{"material": "amorphous Al₀.₈Be₀.₂O₁.₄ on 4H-SiC", "family": "amorphous insulators on GaN and silicon carbide", "design": {"channel": "4H-SiC", "host": "Al", "guest": "Be", "share": 0.2, "nitrogen": 0}, "what": "one periodic stack of amorphous Al₀.₈Be₀.₂O₁.₄ and 4H-SiC(0001), with two interfaces", "formula": "Al40Be10C120H24O82Si120", "method": "Quenched from the melt with the learned potential PET-MAD, and partly relaxed in r²SCAN with the channel's inner planes held. The barriers use this stack's line-up, HSE06 edges for the channel, and dielectric-dependent PBE0 edges for the vibrating glass. The channel is two mirrored halves, whose backs are capped with hydrogen and face each other across a gap.", "check_against_measurements": {"summary": "Barriers for holes were compared with 18 photoemission values from three groups, mostly of simple oxides on GaN. A change of insulator within one group's values was 0.63 eV off, against 1.03 eV for predicting no change, but among the metal oxides alone it was hardly better than predicting no change. Barriers for electrons failed the same check (1.6 eV off, no better than no change), and oxynitrides, the interface's own dipole and the other properties are unchecked.", "properties": {"barrier for holes": {"bar": "missed, with an error in a change of 0.63 eV, where 0.5 was allowed and predicting no change gives 1.03", "least_change_taken_as_resolved": "0.65 eV"}}, "failed": {"barrier for electrons": "an error in a change of 1.63 eV, against a bar of 0.50 and 1.60 for predicting no change"}}, "known_limit": "Against 12 measured cases on GaN and SiC, ten of this method's conduction edges were within about 0.8 eV, as often high as low. MgO's was about 3 eV too low, and that of an oxide of Al and Ti 1.5 eV too high. So a change in the barrier for electrons between insulators was no better than predicting none.", "caveats": ["By our own rule, a cell is partly crystallised if its cations' strongest Bragg peak is over half a perfect crystal's. Glassy ones have 0.15 to 0.4 of it, and some lie between.", "The hybrid's gaps of these glasses can miss those of real films by about 2 eV either way. Silica's is 9.9 eV against a measured 8.9 (Afanas'ev and Stesmans, 2000), and MgO's barriers on GaN are 2.3 eV for holes and 0.1 for electrons, against a measured 1.2 and 2.8 (Supardan and colleagues, 2019)."], "against_photoemission": "This very pair wasn't compared. In the check's Al₂O₃ on 4H-SiC, the insulator's conduction edge over the channel's valence edge is 0.82 eV below one group's measured value, and the barrier for holes is 0.71 eV above one group's measured value. This design may miss by another amount.", "quench_ps": 13.8, "partly_crystallised": false, "strongest_bragg_peak_of_the_cations": 0.211, "barriers_ev": {"electrons": 1.37, "holes": 2.825}, "r2scan_gap_at_one_k_point_ev": 2.261, "largest_force_left_ev_angstrom": 0.053, "structure_from_learned_potential": {"lattice_angstrom": [[9.228, 5.328, 0.0], [-9.228, 5.328, 0.0], [0.0, 0.0, 44.584]], "sites_fractional": [["Si", 0.0011, 0.5048, 0.6144], ["Si", 0.1661, 0.8358, 0.6146], ["Si", 0.0001, 0.0066, 0.6149], ["Si", 0.1717, 0.3375, 0.6131], ["Si", 0.3334, 0.6699, 0.6146], ["Si", 0.3342, 0.1707, 0.6143], ["Si", 0.5043, 0.5052, 0.6145], ["Si", 0.6601, 0.8348, 0.6164], ["Si", 0.4938, 0.9987, 0.615], ["Si", 0.6672, 0.3393, 0.6143], ["Si", 0.8336, 0.6696, 0.6151], ["Si", 0.832, 0.1707, 0.6158], ["C", 0.167, 0.6694, 0.6006], ["C", 0.3306, 0.0027, 0.6004], ["C", 0.1678, 0.1699, 0.5998], ["C", 0.3371, 0.5046, 0.6004], ["C", 0.4974, 0.8351, 0.6001], ["C", 0.5012, 0.3374, 0.6007], ["C", 0.6684, 0.6713, 0.6013], ["C", 0.8301, 0.0024, 0.602], ["C", 0.6646, 0.169, 0.6018], ["C", 0.8342, 0.5036, 0.6001], ["C", 0.9993, 0.837, 0.6017], ["C", 0.0013, 0.336, 0.6015], ["Si", 0.1668, 0.6672, 0.5582], ["Si", 0.3326, 0.0002, 0.5582], ["Si", 0.1668, 0.1669, 0.5578], ["Si", 0.3344, 0.501, 0.558], ["Si", 0.4995, 0.8335, 0.5583], ["Si", 0.5003, 0.3341, 0.5581], ["Si", 0.667, 0.6676, 0.5585], ["Si", 0.8323, 0.0004, 0.5589], ["Si", 0.6662, 0.1668, 0.5587], ["Si", 0.8334, 0.5007, 0.558], ["Si", 0.9997, 0.8339, 0.5586], ["Si", 0.9999, 0.3335, 0.5584], ["C", 0.1667, 0.5, 0.5442], ["C", 0.3333, 0.8333, 0.5442], ["C", 0.1667, 1.0, 0.5442], ["C", 0.3333, 0.3333, 0.5442], ["C", 0.5, 0.6667, 0.5442], ["C", 0.5, 0.1667, 0.5442], ["C", 0.6667, 0.5, 0.5442], ["C", 0.8333, 0.8333, 0.5442], ["C", 0.6667, 1.0, 0.5442], ["C", 0.8333, 0.3333, 0.5442], ["C", 0.0, 0.6667, 0.5442], ["C", 0.0, 0.1667, 0.5442], ["Si", 0.1667, 0.5, 0.5017], ["Si", 0.3333, 0.8333, 0.5017], ["Si", 0.1667, 1.0, 0.5017], ["Si", 0.3333, 0.3333, 0.5017], ["Si", 0.5, 0.6667, 0.5017], ["Si", 0.5, 0.1667, 0.5017], ["Si", 0.6667, 0.5, 0.5017], ["Si", 0.8333, 0.8333, 0.5017], ["Si", 0.6667, 1.0, 0.5017], ["Si", 0.8333, 0.3333, 0.5017], ["Si", 0.0, 0.6667, 0.5017], ["Si", 0.0, 0.1667, 0.5017], ["C", 0.1667, 0.6667, 0.4876], ["C", 0.3333, 0.0, 0.4876], ["C", 0.1667, 0.1667, 0.4876], ["C", 0.3333, 0.5, 0.4876], ["C", 0.5, 0.8333, 0.4876], ["C", 0.5, 0.3333, 0.4876], ["C", 0.6667, 0.6667, 0.4876], ["C", 0.8333, 0.0, 0.4876], ["C", 0.6667, 0.1667, 0.4876], ["C", 0.8333, 0.5, 0.4876], ["C", 0.0, 0.8333, 0.4876], ["C", 0.0, 0.3333, 0.4876], ["Si", 0.1667, 0.6667, 0.4452], ["Si", 0.3333, 0.0, 0.4452], ["Si", 0.1667, 0.1667, 0.4452], ["Si", 0.3333, 0.5, 0.4452], ["Si", 0.5, 0.8333, 0.4452], ["Si", 0.5, 0.3333, 0.4452], ["Si", 0.6667, 0.6667, 0.4452], ["Si", 0.8333, 0.0, 0.4452], ["Si", 0.6667, 0.1667, 0.4452], ["Si", 0.8333, 0.5, 0.4452], ["Si", 0.0, 0.8333, 0.4452], ["Si", 0.0, 0.3333, 0.4452], ["C", 1.0, 0.5, 0.4312], ["C", 0.1667, 0.8333, 0.4312], ["C", 0.0, 0.0, 0.4312], ["C", 0.1667, 0.3333, 0.4312], ["C", 0.3333, 0.6667, 0.4312], ["C", 0.3333, 0.1667, 0.4312], ["C", 0.5, 0.5, 0.4312], ["C", 0.6667, 0.8333, 0.4312], ["C", 0.5, 1.0, 0.4312], ["C", 0.6667, 0.3333, 0.4312], ["C", 0.8333, 0.6667, 0.4312], ["C", 0.8333, 0.1667, 0.4312], ["Si", 1.0, 0.5, 0.3888], ["Si", 0.1667, 0.8333, 0.3888], ["Si", 0.0, 0.0, 0.3888], ["Si", 0.1667, 0.3333, 0.3888], ["Si", 0.3333, 0.6667, 0.3888], ["Si", 0.3333, 0.1667, 0.3888], ["Si", 0.5, 0.5, 0.3888], ["Si", 0.6667, 0.8333, 0.3888], ["Si", 0.5, 1.0, 0.3888], ["Si", 0.6667, 0.3333, 0.3888], ["Si", 0.8333, 0.6667, 0.3888], ["Si", 0.8333, 0.1667, 0.3888], ["C", 0.1667, 0.6667, 0.3746], ["C", 0.3333, 0.0, 0.3746], ["C", 0.1667, 0.1667, 0.3746], ["C", 0.3333, 0.5, 0.3746], ["C", 0.5, 0.8333, 0.3746], ["C", 0.5, 0.3333, 0.3746], ["C", 0.6667, 0.6667, 0.3746], ["C", 0.8333, 0.0, 0.3746], ["C", 0.6667, 0.1667, 0.3746], ["C", 0.8333, 0.5, 0.3746], ["C", 0.0, 0.8333, 0.3746], ["C", 0.0, 0.3333, 0.3746], ["H", 0.1667, 0.6667, 0.3506], ["H", 0.3333, 0.0, 0.3506], ["H", 0.1667, 0.1667, 0.3506], ["H", 0.3333, 0.5, 0.3506], ["H", 0.5, 0.8333, 0.3506], ["H", 0.5, 0.3333, 0.3506], ["H", 0.6667, 0.6667, 0.3506], ["H", 0.8333, 0.0, 0.3506], ["H", 0.6667, 0.1667, 0.3506], ["H", 0.8333, 0.5, 0.3506], ["H", 0.0, 0.8333, 0.3506], ["H", 0.0, 0.3333, 0.3506], ["Si", 0.0024, 0.4988, 0.9997], ["Si", 0.1665, 0.8333, 0.9991], ["Si", 0.9999, 0.9941, 0.9996], ["Si", 0.1747, 0.3332, 0.9983], ["Si", 0.334, 0.6676, 0.0013], ["Si", 0.3327, 0.1613, 0.9998], ["Si", 0.4997, 0.5014, 0.9993], ["Si", 0.667, 0.8324, 0.0075], ["Si", 0.5067, 0.0, 0.9994], ["Si", 0.6565, 0.3238, 0.9972], ["Si", 0.8391, 0.6616, 0.9988], ["Si", 0.8338, 0.1775, 0.9975], ["C", 0.1661, 0.6674, 0.014], ["C", 0.3363, 0.9968, 0.0135], ["C", 0.1657, 0.1621, 0.0134], ["C", 0.3349, 0.501, 0.0145], ["C", 0.5017, 0.8331, 0.0154], ["C", 0.4973, 0.3323, 0.0131], ["C", 0.671, 0.6663, 0.0131], ["C", 0.8343, 0.0042, 0.0114], ["C", 0.6677, 0.1674, 0.0143], ["C", 0.8293, 0.4915, 0.0129], ["C", 1.0, 0.8307, 0.0145], ["C", 0.0049, 0.3325, 0.0127], ["Si", 0.1659, 0.6667, 0.0563], ["Si", 0.3338, 0.9995, 0.056], ["Si", 0.1669, 0.1659, 0.056], ["Si", 0.3329, 0.4994, 0.0564], ["Si", 0.4999, 0.8336, 0.0577], ["Si", 0.4995, 0.3328, 0.0558], ["Si", 0.6674, 0.6658, 0.0568], ["Si", 0.8342, 0.002, 0.0565], ["Si", 0.6672, 0.168, 0.0562], ["Si", 0.8322, 0.4977, 0.0556], ["Si", 0.0007, 0.8328, 0.0564], ["Si", 0.0008, 0.3334, 0.0557], ["C", 0.1667, 0.5, 0.0705], ["C", 0.3333, 0.8333, 0.0705], ["C", 0.1667, 1.0, 0.0705], ["C", 0.3333, 0.3333, 0.0705], ["C", 0.5, 0.6667, 0.0705], ["C", 0.5, 0.1667, 0.0705], ["C", 0.6667, 0.5, 0.0705], ["C", 0.8333, 0.8333, 0.0705], ["C", 0.6667, 1.0, 0.0705], ["C", 0.8333, 0.3333, 0.0705], ["C", 0.0, 0.6667, 0.0705], ["C", 0.0, 0.1667, 0.0705], ["Si", 0.1667, 0.5, 0.1129], ["Si", 0.3333, 0.8333, 0.1129], ["Si", 0.1667, 1.0, 0.1129], ["Si", 0.3333, 0.3333, 0.1129], ["Si", 0.5, 0.6667, 0.1129], ["Si", 0.5, 0.1667, 0.1129], ["Si", 0.6667, 0.5, 0.1129], ["Si", 0.8333, 0.8333, 0.1129], ["Si", 0.6667, 1.0, 0.1129], ["Si", 0.8333, 0.3333, 0.1129], ["Si", 0.0, 0.6667, 0.1129], ["Si", 0.0, 0.1667, 0.1129], ["C", 0.1667, 0.6667, 0.1271], ["C", 0.3333, 0.0, 0.1271], ["C", 0.1667, 0.1667, 0.1271], ["C", 0.3333, 0.5, 0.1271], ["C", 0.5, 0.8333, 0.1271], ["C", 0.5, 0.3333, 0.1271], ["C", 0.6667, 0.6667, 0.1271], ["C", 0.8333, 0.0, 0.1271], ["C", 0.6667, 0.1667, 0.1271], ["C", 0.8333, 0.5, 0.1271], ["C", 0.0, 0.8333, 0.1271], ["C", 0.0, 0.3333, 0.1271], ["Si", 0.1667, 0.6667, 0.1694], ["Si", 0.3333, 0.0, 0.1694], ["Si", 0.1667, 0.1667, 0.1694], ["Si", 0.3333, 0.5, 0.1694], ["Si", 0.5, 0.8333, 0.1694], ["Si", 0.5, 0.3333, 0.1694], ["Si", 0.6667, 0.6667, 0.1694], ["Si", 0.8333, 0.0, 0.1694], ["Si", 0.6667, 0.1667, 0.1694], ["Si", 0.8333, 0.5, 0.1694], ["Si", 0.0, 0.8333, 0.1694], ["Si", 0.0, 0.3333, 0.1694], ["C", 1.0, 0.5, 0.1834], ["C", 0.1667, 0.8333, 0.1834], ["C", 0.0, 0.0, 0.1834], ["C", 0.1667, 0.3333, 0.1834], ["C", 0.3333, 0.6667, 0.1834], ["C", 0.3333, 0.1667, 0.1834], ["C", 0.5, 0.5, 0.1834], ["C", 0.6667, 0.8333, 0.1834], ["C", 0.5, 1.0, 0.1834], ["C", 0.6667, 0.3333, 0.1834], ["C", 0.8333, 0.6667, 0.1834], ["C", 0.8333, 0.1667, 0.1834], ["Si", 1.0, 0.5, 0.2259], ["Si", 0.1667, 0.8333, 0.2259], ["Si", 0.0, 0.0, 0.2259], ["Si", 0.1667, 0.3333, 0.2259], ["Si", 0.3333, 0.6667, 0.2259], ["Si", 0.3333, 0.1667, 0.2259], ["Si", 0.5, 0.5, 0.2259], ["Si", 0.6667, 0.8333, 0.2259], ["Si", 0.5, 1.0, 0.2259], ["Si", 0.6667, 0.3333, 0.2259], ["Si", 0.8333, 0.6667, 0.2259], ["Si", 0.8333, 0.1667, 0.2259], ["C", 0.1667, 0.6667, 0.24], ["C", 0.3333, 0.0, 0.24], ["C", 0.1667, 0.1667, 0.24], ["C", 0.3333, 0.5, 0.24], ["C", 0.5, 0.8333, 0.24], ["C", 0.5, 0.3333, 0.24], ["C", 0.6667, 0.6667, 0.24], ["C", 0.8333, 0.0, 0.24], ["C", 0.6667, 0.1667, 0.24], ["C", 0.8333, 0.5, 0.24], ["C", 0.0, 0.8333, 0.24], ["C", 0.0, 0.3333, 0.24], ["H", 0.1667, 0.6667, 0.264], ["H", 0.3333, 0.0, 0.264], ["H", 0.1667, 0.1667, 0.264], ["H", 0.3333, 0.5, 0.264], ["H", 0.5, 0.8333, 0.264], ["H", 0.5, 0.3333, 0.264], ["H", 0.6667, 0.6667, 0.264], ["H", 0.8333, 0.0, 0.264], ["H", 0.6667, 0.1667, 0.264], ["H", 0.8333, 0.5, 0.264], ["H", 0.0, 0.8333, 0.264], ["H", 0.0, 0.3333, 0.264], ["Al", 0.32, 0.6977, 0.9297], ["O", 0.3128, 0.4702, 0.7048], ["Al", 0.0257, 0.465, 0.832], ["O", 0.1449, 0.6627, 0.9165], ["Al", 0.476, 0.0344, 0.8214], ["O", 0.5043, 0.5129, 0.9634], ["O", 0.321, 0.5405, 0.9168], ["O", 0.7633, 0.9468, 0.6994], ["O", 0.9928, 0.802, 0.7973], ["O", 0.4019, 0.3175, 0.7605], ["O", 0.0256, 0.216, 0.698], ["Al", 0.3533, 0.1268, 0.767], ["O", 0.6915, 0.3863, 0.7516], ["Al", 0.8251, 0.8223, 0.7121], ["O", 0.3758, 0.1116, 0.8063], ["O", 0.9518, 0.118, 0.858], ["O", 0.865, 0.4796, 0.8141], ["Be", 0.8168, 0.9679, 0.8698], ["Al", 0.2212, 0.7358, 0.8806], ["O", 0.6124, 0.1399, 0.913], ["O", 0.1561, 0.8382, 0.962], ["Al", 0.3206, 0.6963, 0.7937], ["O", 0.0194, 0.3186, 0.81], ["O", 0.1561, 0.8467, 0.8675], ["Al", 0.9768, 0.6336, 0.9386], ["O", 0.495, 0.0836, 0.756], ["Al", 0.3691, 0.245, 0.8306], ["O", 0.9652, 0.7887, 0.9153], ["O", 0.6027, 0.6095, 0.7644], ["O", 0.6688, 0.8091, 0.8073], ["O", 0.6371, 0.8266, 0.6519], ["O", 0.5078, 0.5106, 0.6525], ["O", 0.9811, 0.6039, 0.7533], ["O", 0.9924, 0.8446, 0.6991], ["O", 0.4494, 0.856, 0.8137], ["O", 0.0085, 0.3218, 0.9135], ["O", 0.79, 0.2594, 0.7039], ["O", 0.2275, 0.2559, 0.8122], ["O", 0.6113, 0.9051, 0.7554], ["Al", 0.866, 0.4225, 0.7318], ["O", 0.3067, 0.1594, 0.8644], ["O", 0.222, 0.1505, 0.7021], ["O", 0.3767, 0.5596, 0.7961], ["Be", 0.7488, 0.2771, 0.8372], ["Al", 0.3588, 0.4222, 0.9391], ["O", 0.3504, 0.0172, 0.7011], ["O", 0.8572, 0.2862, 0.7608], ["O", 0.8253, 0.2061, 0.9609], ["O", 0.8387, 0.9955, 0.906], ["Al", 0.9667, 0.7739, 0.8758], ["O", 0.0592, 0.4744, 0.7201], ["O", 0.4697, 0.9828, 0.6507], ["O", 0.3536, 0.6956, 0.9662], ["Al", 0.6898, 0.8098, 0.7663], ["O", 0.5351, 0.3638, 0.7014], ["O", 0.9977, 0.9782, 0.9631], ["O", 0.6542, 0.9441, 0.8597], ["O", 0.832, 0.1943, 0.6529], ["Al", 0.6737, 0.5159, 0.6778], ["O", 0.534, 0.0036, 0.9638], ["Be", 0.9951, 0.309, 0.7758], ["Be", 0.2826, 0.2372, 0.8913], ["O", 0.1622, 0.5614, 0.863], ["Al", 0.0001, 0.6961, 0.6772], ["Al", 0.471, 0.9096, 0.7387], ["Al", 0.8635, 0.8336, 0.819], ["Al", 0.1661, 0.4495, 0.8936], ["O", 0.89, 0.3395, 0.8578], ["O", 0.3273, 0.0292, 0.9128], ["O", 0.4433, 0.0191, 0.8597], ["Al", 0.5813, 0.4637, 0.7383], ["Be", 0.66, 0.1434, 0.948], ["O", 0.1627, 0.8219, 0.6517], ["Al", 0.5475, 0.9891, 0.8867], ["Be", 0.6084, 0.866, 0.683], ["O", 0.3286, 0.6557, 0.6517], ["O", 0.1987, 0.3463, 0.6504], ["O", 0.7406, 0.6425, 0.8186], ["Be", 0.5967, 0.8743, 0.8284], ["O", 0.6596, 0.3287, 0.8575], ["O", 0.8513, 0.5195, 0.6957], ["O", 0.8762, 0.8546, 0.8584], ["Al", 0.1908, 0.9983, 0.9394], ["Al", 0.1325, 0.1785, 0.6722], ["O", 0.8531, 0.6541, 0.9633], ["O", 0.1374, 0.6203, 0.8056], ["Al", 0.7234, 0.4937, 0.837], ["Al", 0.8125, 0.4108, 0.8836], ["Al", 0.8407, 0.1331, 0.6913], ["O", 0.6851, 0.6357, 0.7082], ["O", 0.1377, 0.3354, 0.7588], ["Al", 0.6752, 0.2269, 0.7707], ["O", 0.8592, 0.4526, 0.9205], ["O", 0.8334, 0.6603, 0.6525], ["Al", 0.9323, 0.9307, 0.9263], ["O", 0.473, 0.8551, 0.7004], ["O", 0.6563, 0.172, 0.8099], ["Al", 0.3353, 0.8668, 0.6773], ["O", 0.99, 0.5063, 0.6513], ["O", 0.8634, 0.8669, 0.751], ["O", 0.1089, 0.0794, 0.9134], ["O", 0.3266, 0.142, 0.9628], ["Al", 0.8327, 0.368, 0.6709], ["O", 0.3333, 0.182, 0.6508], ["O", 0.62, 0.281, 0.9609], ["O", 0.407, 0.3138, 0.9162], ["Al", 0.3489, 0.5139, 0.6679], ["Al", 0.1416, 0.3694, 0.7198], ["Al", 0.398, 0.1952, 0.6879], ["O", 0.0107, 0.5039, 0.9631], ["Al", 0.1439, 0.6516, 0.734], ["Al", 0.4726, 0.1949, 0.9312], ["O", 0.6775, 0.3597, 0.6517], ["Al", 0.5652, 0.5886, 0.8041], ["O", 0.4016, 0.8134, 0.8979], ["O", 0.5184, 0.4199, 0.8232], ["Be", 0.3062, 0.0205, 0.8764], ["Al", 0.0146, 0.1712, 0.8958], ["Be", 0.9282, 0.3634, 0.9389], ["Be", 0.0116, 0.9289, 0.7738], ["Al", 0.1675, 0.9673, 0.7143], ["O", 0.8577, 0.5867, 0.8678], ["O", 0.1675, 0.7537, 0.702], ["O", 0.1746, 0.9961, 0.7542], ["O", 0.011, 0.0324, 0.6509], ["Al", 0.0391, 0.1705, 0.8236], ["O", 0.1948, 0.3114, 0.881], ["O", 0.3065, 0.7526, 0.7557], ["O", 0.9639, 0.0122, 0.801], ["Al", 0.2893, 0.3742, 0.7809], ["O", 0.2024, 0.3377, 0.9626], ["Al", 0.9824, 0.6354, 0.7917]]}, "structure_after_r2scan": {"lattice_angstrom": [[9.228, 5.328, 0.0], [-9.228, 5.328, 0.0], [0.0, 0.0, 44.584]], "sites_fractional": [["Si", 0.0007, 0.5039, 0.6144], ["Si", 0.1658, 0.8347, 0.6146], ["Si", 0.0, 0.0056, 0.6151], ["Si", 0.1713, 0.3372, 0.6131], ["Si", 0.3333, 0.6692, 0.6146], ["Si", 0.333, 0.1694, 0.6144], ["Si", 0.504, 0.5041, 0.6147], ["Si", 0.6603, 0.8339, 0.6164], ["Si", 0.4935, 0.9977, 0.6153], ["Si", 0.6671, 0.3378, 0.6143], ["Si", 0.8336, 0.6686, 0.6153], ["Si", 0.832, 0.1695, 0.6157], ["C", 0.1668, 0.6685, 0.6005], ["C", 0.3306, 0.0022, 0.6005], ["C", 0.1675, 0.1694, 0.5999], ["C", 0.3369, 0.504, 0.6004], ["C", 0.4976, 0.8347, 0.6002], ["C", 0.5006, 0.3361, 0.601], ["C", 0.6683, 0.6703, 0.6014], ["C", 0.8303, 0.0015, 0.6021], ["C", 0.6644, 0.1679, 0.6019], ["C", 0.8338, 0.5026, 0.6001], ["C", 0.999, 0.8362, 0.6017], ["C", 0.0012, 0.3355, 0.6015], ["Si", 0.1668, 0.667, 0.5582], ["Si", 0.3325, 0.0001, 0.5583], ["Si", 0.1668, 0.1668, 0.5579], ["Si", 0.3345, 0.501, 0.558], ["Si", 0.4995, 0.8335, 0.5584], ["Si", 0.5002, 0.3338, 0.5583], ["Si", 0.6671, 0.6674, 0.5587], ["Si", 0.8322, 0.0001, 0.559], ["Si", 0.666, 0.1664, 0.5588], ["Si", 0.8334, 0.5006, 0.5581], ["Si", 0.9996, 0.8337, 0.5587], ["Si", 1.0, 0.3334, 0.5585], ["C", 0.1667, 0.5, 0.5442], ["C", 0.3333, 0.8333, 0.5442], ["C", 0.1667, 1.0, 0.5442], ["C", 0.3333, 0.3333, 0.5442], ["C", 0.5, 0.6667, 0.5442], ["C", 0.5, 0.1667, 0.5442], ["C", 0.6667, 0.5, 0.5442], ["C", 0.8333, 0.8333, 0.5442], ["C", 0.6667, 1.0, 0.5442], ["C", 0.8333, 0.3333, 0.5442], ["C", 0.0, 0.6667, 0.5442], ["C", 0.0, 0.1667, 0.5442], ["Si", 0.1667, 0.5, 0.5017], ["Si", 0.3333, 0.8333, 0.5017], ["Si", 0.1667, 1.0, 0.5017], ["Si", 0.3333, 0.3333, 0.5017], ["Si", 0.5, 0.6667, 0.5017], ["Si", 0.5, 0.1667, 0.5017], ["Si", 0.6667, 0.5, 0.5017], ["Si", 0.8333, 0.8333, 0.5017], ["Si", 0.6667, 1.0, 0.5017], ["Si", 0.8333, 0.3333, 0.5017], ["Si", 0.0, 0.6667, 0.5017], ["Si", 0.0, 0.1667, 0.5017], ["C", 0.1667, 0.6667, 0.4876], ["C", 0.3333, 0.0, 0.4876], ["C", 0.1667, 0.1667, 0.4876], ["C", 0.3333, 0.5, 0.4876], ["C", 0.5, 0.8333, 0.4876], ["C", 0.5, 0.3333, 0.4876], ["C", 0.6667, 0.6667, 0.4876], ["C", 0.8333, 0.0, 0.4876], ["C", 0.6667, 0.1667, 0.4876], ["C", 0.8333, 0.5, 0.4876], ["C", 0.0, 0.8333, 0.4876], ["C", 0.0, 0.3333, 0.4876], ["Si", 0.1667, 0.6667, 0.4452], ["Si", 0.3333, 0.0, 0.4452], ["Si", 0.1667, 0.1667, 0.4452], ["Si", 0.3333, 0.5, 0.4452], ["Si", 0.5, 0.8333, 0.4452], ["Si", 0.5, 0.3333, 0.4452], ["Si", 0.6667, 0.6667, 0.4452], ["Si", 0.8333, 0.0, 0.4452], ["Si", 0.6667, 0.1667, 0.4452], ["Si", 0.8333, 0.5, 0.4452], ["Si", 0.0, 0.8333, 0.4452], ["Si", 0.0, 0.3333, 0.4452], ["C", 1.0, 0.5, 0.4312], ["C", 0.1667, 0.8333, 0.4312], ["C", 0.0, 0.0, 0.4312], ["C", 0.1667, 0.3333, 0.4312], ["C", 0.3333, 0.6667, 0.4312], ["C", 0.3333, 0.1667, 0.4312], ["C", 0.5, 0.5, 0.4312], ["C", 0.6667, 0.8333, 0.4312], ["C", 0.5, 1.0, 0.4312], ["C", 0.6667, 0.3333, 0.4312], ["C", 0.8333, 0.6667, 0.4312], ["C", 0.8333, 0.1667, 0.4312], ["Si", 1.0, 0.5, 0.3888], ["Si", 0.1667, 0.8333, 0.3888], ["Si", 0.0, 0.0, 0.3888], ["Si", 0.1667, 0.3333, 0.3888], ["Si", 0.3333, 0.6667, 0.3888], ["Si", 0.3333, 0.1667, 0.3888], ["Si", 0.5, 0.5, 0.3888], ["Si", 0.6667, 0.8333, 0.3888], ["Si", 0.5, 1.0, 0.3888], ["Si", 0.6667, 0.3333, 0.3888], ["Si", 0.8333, 0.6667, 0.3888], ["Si", 0.8333, 0.1667, 0.3888], ["C", 0.1667, 0.6667, 0.3746], ["C", 0.3333, 0.0, 0.3746], ["C", 0.1667, 0.1667, 0.3746], ["C", 0.3333, 0.5, 0.3746], ["C", 0.5, 0.8333, 0.3746], ["C", 0.5, 0.3333, 0.3746], ["C", 0.6667, 0.6667, 0.3746], ["C", 0.8333, 0.0, 0.3746], ["C", 0.6667, 0.1667, 0.3746], ["C", 0.8333, 0.5, 0.3746], ["C", 0.0, 0.8333, 0.3746], ["C", 0.0, 0.3333, 0.3746], ["H", 0.1667, 0.6667, 0.3506], ["H", 0.3333, 0.0, 0.3506], ["H", 0.1667, 0.1667, 0.3506], ["H", 0.3333, 0.5, 0.3506], ["H", 0.5, 0.8333, 0.3506], ["H", 0.5, 0.3333, 0.3506], ["H", 0.6667, 0.6667, 0.3506], ["H", 0.8333, 0.0, 0.3506], ["H", 0.6667, 0.1667, 0.3506], ["H", 0.8333, 0.5, 0.3506], ["H", 0.0, 0.8333, 0.3506], ["H", 0.0, 0.3333, 0.3506], ["Si", 0.0014, 0.4972, 0.9998], ["Si", 0.1658, 0.8317, 0.9992], ["Si", 0.999, 0.9925, 0.9996], ["Si", 0.1734, 0.3316, 0.9985], ["Si", 0.3334, 0.6659, 0.0014], ["Si", 0.3316, 0.1598, 0.9999], ["Si", 0.4986, 0.4998, 0.9992], ["Si", 0.6655, 0.8307, 0.0072], ["Si", 0.5058, 0.9978, 0.9996], ["Si", 0.6554, 0.322, 0.9974], ["Si", 0.8379, 0.6602, 0.9988], ["Si", 0.8327, 0.1753, 0.9977], ["C", 0.1655, 0.6658, 0.014], ["C", 0.3357, 0.9958, 0.0136], ["C", 0.1647, 0.1608, 0.0134], ["C", 0.334, 0.4996, 0.0146], ["C", 0.5005, 0.8313, 0.0156], ["C", 0.4965, 0.3311, 0.013], ["C", 0.6701, 0.6648, 0.0131], ["C", 0.8334, 0.0025, 0.0113], ["C", 0.6669, 0.1659, 0.0145], ["C", 0.8286, 0.4903, 0.0129], ["C", 0.9991, 0.8294, 0.0146], ["C", 0.004, 0.3313, 0.0127], ["Si", 0.1658, 0.6664, 0.0562], ["Si", 0.3338, 0.9992, 0.056], ["Si", 0.1666, 0.1655, 0.0559], ["Si", 0.3327, 0.4992, 0.0563], ["Si", 0.4996, 0.8332, 0.0576], ["Si", 0.4992, 0.3325, 0.0558], ["Si", 0.6671, 0.6657, 0.0567], ["Si", 0.8337, 0.0014, 0.0565], ["Si", 0.667, 0.1677, 0.0562], ["Si", 0.832, 0.4973, 0.0556], ["Si", 0.0005, 0.8325, 0.0563], ["Si", 0.0006, 0.3331, 0.0556], ["C", 0.1667, 0.5, 0.0705], ["C", 0.3333, 0.8333, 0.0705], ["C", 0.1667, 1.0, 0.0705], ["C", 0.3333, 0.3333, 0.0705], ["C", 0.5, 0.6667, 0.0705], ["C", 0.5, 0.1667, 0.0705], ["C", 0.6667, 0.5, 0.0705], ["C", 0.8333, 0.8333, 0.0705], ["C", 0.6667, 1.0, 0.0705], ["C", 0.8333, 0.3333, 0.0705], ["C", 0.0, 0.6667, 0.0705], ["C", 0.0, 0.1667, 0.0705], ["Si", 0.1667, 0.5, 0.1129], ["Si", 0.3333, 0.8333, 0.1129], ["Si", 0.1667, 1.0, 0.1129], ["Si", 0.3333, 0.3333, 0.1129], ["Si", 0.5, 0.6667, 0.1129], ["Si", 0.5, 0.1667, 0.1129], ["Si", 0.6667, 0.5, 0.1129], ["Si", 0.8333, 0.8333, 0.1129], ["Si", 0.6667, 1.0, 0.1129], ["Si", 0.8333, 0.3333, 0.1129], ["Si", 0.0, 0.6667, 0.1129], ["Si", 0.0, 0.1667, 0.1129], ["C", 0.1667, 0.6667, 0.1271], ["C", 0.3333, 0.0, 0.1271], ["C", 0.1667, 0.1667, 0.1271], ["C", 0.3333, 0.5, 0.1271], ["C", 0.5, 0.8333, 0.1271], ["C", 0.5, 0.3333, 0.1271], ["C", 0.6667, 0.6667, 0.1271], ["C", 0.8333, 0.0, 0.1271], ["C", 0.6667, 0.1667, 0.1271], ["C", 0.8333, 0.5, 0.1271], ["C", 0.0, 0.8333, 0.1271], ["C", 0.0, 0.3333, 0.1271], ["Si", 0.1667, 0.6667, 0.1694], ["Si", 0.3333, 0.0, 0.1694], ["Si", 0.1667, 0.1667, 0.1694], ["Si", 0.3333, 0.5, 0.1694], ["Si", 0.5, 0.8333, 0.1694], ["Si", 0.5, 0.3333, 0.1694], ["Si", 0.6667, 0.6667, 0.1694], ["Si", 0.8333, 0.0, 0.1694], ["Si", 0.6667, 0.1667, 0.1694], ["Si", 0.8333, 0.5, 0.1694], ["Si", 0.0, 0.8333, 0.1694], ["Si", 0.0, 0.3333, 0.1694], ["C", 1.0, 0.5, 0.1834], ["C", 0.1667, 0.8333, 0.1834], ["C", 0.0, 0.0, 0.1834], ["C", 0.1667, 0.3333, 0.1834], ["C", 0.3333, 0.6667, 0.1834], ["C", 0.3333, 0.1667, 0.1834], ["C", 0.5, 0.5, 0.1834], ["C", 0.6667, 0.8333, 0.1834], ["C", 0.5, 1.0, 0.1834], ["C", 0.6667, 0.3333, 0.1834], ["C", 0.8333, 0.6667, 0.1834], ["C", 0.8333, 0.1667, 0.1834], ["Si", 1.0, 0.5, 0.2259], ["Si", 0.1667, 0.8333, 0.2259], ["Si", 0.0, 0.0, 0.2259], ["Si", 0.1667, 0.3333, 0.2259], ["Si", 0.3333, 0.6667, 0.2259], ["Si", 0.3333, 0.1667, 0.2259], ["Si", 0.5, 0.5, 0.2259], ["Si", 0.6667, 0.8333, 0.2259], ["Si", 0.5, 1.0, 0.2259], ["Si", 0.6667, 0.3333, 0.2259], ["Si", 0.8333, 0.6667, 0.2259], ["Si", 0.8333, 0.1667, 0.2259], ["C", 0.1667, 0.6667, 0.24], ["C", 0.3333, 0.0, 0.24], ["C", 0.1667, 0.1667, 0.24], ["C", 0.3333, 0.5, 0.24], ["C", 0.5, 0.8333, 0.24], ["C", 0.5, 0.3333, 0.24], ["C", 0.6667, 0.6667, 0.24], ["C", 0.8333, 0.0, 0.24], ["C", 0.6667, 0.1667, 0.24], ["C", 0.8333, 0.5, 0.24], ["C", 0.0, 0.8333, 0.24], ["C", 0.0, 0.3333, 0.24], ["H", 0.1667, 0.6667, 0.264], ["H", 0.3333, 0.0, 0.264], ["H", 0.1667, 0.1667, 0.264], ["H", 0.3333, 0.5, 0.264], ["H", 0.5, 0.8333, 0.264], ["H", 0.5, 0.3333, 0.264], ["H", 0.6667, 0.6667, 0.264], ["H", 0.8333, 0.0, 0.264], ["H", 0.6667, 0.1667, 0.264], ["H", 0.8333, 0.5, 0.264], ["H", 0.0, 0.8333, 0.264], ["H", 0.0, 0.3333, 0.264], ["Al", 0.3155, 0.692, 0.9299], ["O", 0.3142, 0.4693, 0.7049], ["Al", 0.022, 0.458, 0.8317], ["O", 0.1415, 0.6582, 0.9166], ["Al", 0.4731, 0.0268, 0.8217], ["O", 0.5025, 0.5104, 0.9633], ["O", 0.317, 0.5349, 0.9169], ["O", 0.7664, 0.9437, 0.6994], ["O", 0.9947, 0.798, 0.7974], ["O", 0.4028, 0.3122, 0.761], ["O", 0.0287, 0.2122, 0.6975], ["Al", 0.3543, 0.1229, 0.7674], ["O", 0.6912, 0.3793, 0.7518], ["Al", 0.8282, 0.8182, 0.7119], ["O", 0.3752, 0.1065, 0.8066], ["O", 0.9489, 0.1102, 0.858], ["O", 0.8683, 0.4779, 0.814], ["Be", 0.8136, 0.9602, 0.8697], ["Al", 0.218, 0.7295, 0.8806], ["O", 0.6095, 0.134, 0.9132], ["O", 0.1552, 0.8355, 0.9622], ["Al", 0.3204, 0.6898, 0.7935], ["O", 0.0187, 0.3123, 0.8101], ["O", 0.1529, 0.8406, 0.8679], ["Al", 0.973, 0.6285, 0.9386], ["O", 0.494, 0.0775, 0.7561], ["Al", 0.3683, 0.2398, 0.831], ["O", 0.9624, 0.7835, 0.9153], ["O", 0.603, 0.6034, 0.7642], ["O", 0.6671, 0.8021, 0.8073], ["O", 0.637, 0.8243, 0.652], ["O", 0.5071, 0.5087, 0.6526], ["O", 0.9823, 0.6, 0.7531], ["O", 0.9972, 0.8402, 0.6996], ["O", 0.4475, 0.8493, 0.8138], ["O", 0.0055, 0.316, 0.9137], ["O", 0.7912, 0.2547, 0.7039], ["O", 0.2267, 0.2505, 0.8127], ["O", 0.6114, 0.9002, 0.7556], ["Al", 0.8663, 0.4163, 0.7321], ["O", 0.3034, 0.1529, 0.8646], ["O", 0.2257, 0.1539, 0.7027], ["O", 0.3766, 0.5536, 0.7961], ["Be", 0.7429, 0.2638, 0.8383], ["Al", 0.3563, 0.4181, 0.9393], ["O", 0.343, 0.0092, 0.701], ["O", 0.8566, 0.2796, 0.7612], ["O", 0.8232, 0.2035, 0.961], ["O", 0.8359, 0.9891, 0.9061], ["Al", 0.9631, 0.767, 0.8758], ["O", 0.0579, 0.4648, 0.7212], ["O", 0.4681, 0.9816, 0.651], ["O", 0.3531, 0.6925, 0.9662], ["Al", 0.6889, 0.8033, 0.766], ["O", 0.5358, 0.3594, 0.7015], ["O", 0.9972, 0.9752, 0.963], ["O", 0.6513, 0.937, 0.8598], ["O", 0.8325, 0.1924, 0.6529], ["Al", 0.6755, 0.5134, 0.6779], ["O", 0.534, 0.9993, 0.9641], ["Be", 0.9951, 0.3017, 0.7758], ["Be", 0.2774, 0.2293, 0.8916], ["O", 0.1576, 0.5549, 0.8632], ["Al", 0.0036, 0.689, 0.6768], ["Al", 0.4713, 0.9038, 0.7387], ["Al", 0.8629, 0.8266, 0.8188], ["Al", 0.1629, 0.4431, 0.8935], ["O", 0.887, 0.3325, 0.8579], ["O", 0.3249, 0.0256, 0.9132], ["O", 0.4403, 0.0122, 0.86], ["Al", 0.5814, 0.4573, 0.7386], ["Be", 0.6574, 0.1398, 0.9482], ["O", 0.1619, 0.8194, 0.6514], ["Al", 0.5447, 0.9823, 0.8869], ["Be", 0.6108, 0.8635, 0.6832], ["O", 0.3287, 0.6554, 0.6518], ["O", 0.1994, 0.3464, 0.6504], ["O", 0.7414, 0.6359, 0.8178], ["Be", 0.5952, 0.8675, 0.8282], ["O", 0.6577, 0.3225, 0.8575], ["O", 0.8516, 0.5145, 0.6959], ["O", 0.8715, 0.8461, 0.8583], ["Al", 0.1891, 0.9944, 0.94], ["Al", 0.1388, 0.178, 0.6714], ["O", 0.851, 0.6512, 0.9633], ["O", 0.1383, 0.6143, 0.8054], ["Al", 0.7233, 0.4871, 0.8364], ["Al", 0.8102, 0.4056, 0.8836], ["Al", 0.844, 0.1302, 0.6909], ["O", 0.6873, 0.6332, 0.708], ["O", 0.1375, 0.3265, 0.7589], ["Al", 0.675, 0.2198, 0.771], ["O", 0.8562, 0.4474, 0.9205], ["O", 0.8341, 0.6573, 0.6527], ["Al", 0.9311, 0.9262, 0.9263], ["O", 0.4755, 0.8536, 0.7004], ["O", 0.6545, 0.1639, 0.8104], ["Al", 0.3336, 0.8593, 0.6771], ["O", 0.9892, 0.5052, 0.6514], ["O", 0.8636, 0.8616, 0.751], ["O", 0.1068, 0.0749, 0.9134], ["O", 0.3245, 0.1392, 0.963], ["Al", 0.8324, 0.3642, 0.671], ["O", 0.3274, 0.1793, 0.6513], ["O", 0.6168, 0.2758, 0.961], ["O", 0.4035, 0.3093, 0.9163], ["Al", 0.3493, 0.5136, 0.668], ["Al", 0.1436, 0.3633, 0.7199], ["Al", 0.3987, 0.1904, 0.6879], ["O", 0.0086, 0.5009, 0.9632], ["Al", 0.144, 0.6444, 0.7336], ["Al", 0.47, 0.1912, 0.9312], ["O", 0.6772, 0.3567, 0.6518], ["Al", 0.5653, 0.5826, 0.8039], ["O", 0.3984, 0.8073, 0.8981], ["O", 0.5178, 0.4148, 0.8236], ["Be", 0.3036, 0.0147, 0.8767], ["Al", 0.0105, 0.1652, 0.8957], ["Be", 0.9256, 0.3591, 0.939], ["Be", 0.0112, 0.9243, 0.7742], ["Al", 0.1665, 0.972, 0.7149], ["O", 0.8551, 0.5804, 0.8678], ["O", 0.1691, 0.7353, 0.7001], ["O", 0.1743, 0.9958, 0.7548], ["O", 0.012, 0.0313, 0.651], ["Al", 0.0376, 0.1641, 0.8237], ["O", 0.1909, 0.3048, 0.8811], ["O", 0.3065, 0.747, 0.7555], ["O", 0.9625, 0.0061, 0.8012], ["Al", 0.2887, 0.3678, 0.7812], ["O", 0.201, 0.3346, 0.9628], ["Al", 0.9851, 0.6319, 0.7915]]}, "definitions": "The barrier for holes is the channel's valence edge less the insulator's, and that for electrons is the insulator's conduction edge less the channel's. By our own rule, the glass's valence edge passes over one filled level for every 20 anions, which in oxides usually puts it 0.2 to 0.7 eV under the highest, and with nitrogen can put it further. Its conduction edge passes over up to as many empty levels that are spread over fewer than ten atoms.", "run_times": ["r²SCAN and HSE06 on the channel's crystal (8 atoms): 8 s on 16 vCPUs (Intel Xeon).", "melt, quench and vibrations of the glass with PET-MAD, 6 runs (132 atoms): 2,837 to 5,105 s each on 4 vCPUs (AMD EPYC).", "r²SCAN relaxation of the glass in the DFT code, 6 runs (132 atoms): 118 to 275 s each on 16 vCPUs (AMD EPYC).", "levels of the glass in the DFT code, once with HSE06 and twice with dielectric-dependent PBE0, 6 runs (132 atoms): 145 to 341 s each on 16 vCPUs (AMD EPYC, Intel Xeon).", "melt and quench of the insulator on the channel with PET-MAD, 10 runs (300 atoms): 827 to 1,998 s each on 16 vCPUs (AMD EPYC, Intel Xeon).", "r²SCAN relaxation of the stack in the DFT code, 10 runs (396 atoms): 160 to 632 s each on 16 vCPUs (Intel Xeon)."]}